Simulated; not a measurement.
{"formula": "Co", "space_group": "Fm-3m", "property": "a calculation that gave no result", "of": {"calculation": "a random alloy's supercell", "settings": {"element": "Co", "by": "Au", "share": 0.25}}, "method": {"name": "a random alloy's supercell, for the crystal as relaxed in r²SCAN", "program": "dft"}, "notes": ["The remaining notes are on the crystal's structure and ground state.", "A real form can lie above another if it is made at high pressure or temperature. DFT can also misrank two forms, as r²SCAN puts rutile above anatase, and hcp Co above bcc.", "r²SCAN can give a metal moments that are too large, or that the real one lacks, and can choose the wrong order."], "structure": {"cell": {"a": 3.513}, "sites": [["Co", "4a", 0, 0, 0]], "relaxed_in": "r²SCAN", "starting_structure": "a measured one from the Crystallography Open Database"}, "ground_state": {"method": "r²SCAN", "program": "dft", "energy_above_hull_meV_per_atom": 6, "magnetic_order": "ferromagnetic"}, "notes_on_the_results": {"notes": ["It was stopped before it finished.", "The remaining notes are on the crystal's structure and ground state.", "The crystal lies 6 meV per atom above another structure of this formula, one from the Materials Project in space group Im-3m."]}, "run_times": {"this_calculation": ["The learned potential PET-MAD, first guess at the structure, which DFT may not use (1 atom): 7 s on 4 vCPUs (AMD EPYC).", "r²SCAN single point, 4 runs (1 atom): from 1 s (14×14×14 k-mesh, light settings) to 2 s (14×14×14 k-mesh, spin-polarised, light settings) on 4 vCPUs, summing to 7 s.", "r²SCAN relaxation, 4 runs (1 atom): from 2 s (2,000 k-points, 4 steps) to 7 s (17×17×17 k-mesh, 5 steps) on 4 vCPUs, summing to 21 s.", "r²SCAN single point with band energies (1 atom, 14×14×14 k-mesh, bands at 332 k-points): 2 s on 4 vCPUs (Intel Xeon).", "The learned potential PET-OMat, relaxations of the shaken end members, with the choice of their supercell (63 atoms): 59 s on 4 vCPUs (AMD EPYC).", "icet and the learned potential PET-OMat, search for a special quasirandom structure, and its relaxation to start DFT from (63 atoms): 46 s on 4 vCPUs (AMD EPYC).", "r²SCAN relaxation, with its SCF unconverged (63 atoms, 4×4×4 k-mesh, spin-polarised): 4.8 h on 16 vCPUs (AMD EPYC).", "r²SCAN relaxation, out of memory (63 atoms, 4×4×4 k-mesh, spin-polarised): 11 s on 32 vCPUs (AMD EPYC).", "r²SCAN relaxation, unfinished (63 atoms, 4×4×4 k-mesh, spin-polarised): 20 h on 16 vCPUs (AMD EPYC).", "Together these used 397 vCPU-hours."]}}